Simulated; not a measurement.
{"formula": "Er3Os4Ge13", "space_group": "Pm-3n", "property": "Bader charges", "method": {"name": "r²SCAN, with Bader's analysis of the density", "program": "our DFT code", "known_error": "In our tests on ten compounds of lanthanides with 4f in the core, our DFT code's charge on the lanthanide was 0.03 to 0.08 e higher than VASP's, and no other element's differed by more."}, "notes": ["Sites are numbered by element in the order of the structure's list, and are given only where an element's atoms differ by 0.05 e or more.", "A Bader charge is not an oxidation state: in a salt it's usually smaller, and in an alloy it also counts how the atoms share the space.", "Our own script averages the atoms' charges, and gives any maximum of the density on a bond between two like atoms of a non-metal or metalloid to those atoms.", "Electrons between the atoms, as in an electride, count as an atom's unless the density has a maximum there.", "The values leave out spin–orbit coupling.", "The remaining notes are on the crystal's structure and ground state.", "Er is calculated as trivalent, with its 4f electrons held in the core, so their moment and levels are left out. Its PAW file is pslibrary's, regenerated with an added f projector that was set by agreement with VASP.", "The ground state's values with spin–orbit coupling are our DFT code's without it, plus the changes that VASP finds in r²SCAN, since our DFT code can't add it with our PAW files that hold 4f electrons in the core."], "values": {"mean_charges_e": {"Er": 1.7, "Os": -1.02, "Ge": -0.08}, "charges_of_unlike_sites_e": {"Ge1": -0.16, "Ge2": -0.07}, "mean_basin_volumes_Å3": {"Er": 15.5, "Os": 20.4, "Ge": 18.1}}, "structure": {"cell": {"a": 8.993}, "sites": [["Er", "6c", 0.25, 0, 0.5], ["Os", "8e", 0.25, 0.25, 0.25], ["Ge", "2a", 0, 0, 0], ["Ge", "24k", 0, 0.1436, 0.2963]], "relaxed_in": "r²SCAN", "starting_structure": "a calculated one from the Materials Project"}, "ground_state": {"method": "r²SCAN", "program": "our DFT code", "energy_above_hull_meV_per_atom": 32, "magnetic_order_without_4f_moments": "none"}, "run_times": {"this_property": ["Our DFT code, r²SCAN single point with Bader charges (40 atoms, 128 k-points): 1.8 min on 16 vCPUs (Intel Xeon)."]}}